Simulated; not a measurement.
{"formula": "CrFeZn2", "space_group": "P4mm", "property": "electric field gradients and quadrupole couplings", "method": {"name": "r²SCAN", "program": "dft", "known_error": "In our tests on 74 crystals, none a known magnet or with a U, 83 quadrupole couplings lay typically 10% from the measured ones, but small ones can be far off, and in four salts with nearly degenerate d orbitals Fe's Mössbauer splittings were mostly 1.6 to 3 times too large."}, "notes": ["The gradients are for atoms at rest. Vzz is the tensor's principal value of largest size. A coupling is the size of eQVzz/h, for the isotope's tabulated quadrupole moment Q (Stone, IAEA, INDC(NDS)-0833, 2021). A site's number counts its element's sites in the structure's order.", "The remaining notes are on the crystal's structure and ground state.", "r²SCAN puts the magnetic metals Cr, Fe and Co too low in energy beside many of their compounds, so one that has been made can seem unstable, most of all where that element is among its competing phases.", "r²SCAN can give a metal moments that are too large, or that the real one lacks, and can choose the wrong order."], "caution": "Some of these results are doubtful; see the notes after them.", "values": {"sites": {"Cr": {"Vzz_1e21_V_per_m2": -2.22, "asymmetry": 0.0, "isotope": "53Cr", "quadrupole_coupling_size_MHz": 8.05, "highest_NQR_line_MHz": 4.03}, "Fe": {"Vzz_1e21_V_per_m2": 3.14, "asymmetry": 0.53}, "Zn1": {"Vzz_1e21_V_per_m2": -2.08, "asymmetry": 0.0, "Vzz_axis": "along c", "isotope": "67Zn", "quadrupole_coupling_size_MHz": 6.15, "highest_NQR_line_MHz": 1.84}, "Zn2": {"Vzz_1e21_V_per_m2": -1.98, "asymmetry": 0.23, "Vzz_axis": "along c", "isotope": "67Zn", "quadrupole_coupling_size_MHz": 5.83, "highest_NQR_line_MHz": 1.73}}}, "structure": {"cell": {"a": 2.574, "c": 8.067}, "sites": [["Cr", "1a", 0, 0, 0], ["Fe", "1b", 0.5, 0.5, 0.2544], ["Zn", "1a", 0, 0, 0.4911], ["Zn", "1b", 0.5, 0.5, 0.7465]], "relaxed_in": "r²SCAN", "starting_structure": "a calculated one from the Alexandria database"}, "ground_state": {"method": "r²SCAN", "program": "dft", "energy_above_hull_meV_per_atom": 152, "magnetic_order": "ferrimagnetic"}, "notes_on_the_results": {"notes": ["At Cr and Fe, a coarser mesh of k-points may change the gradient by up to a quarter, or by 0.04 × 10²¹ V/m² where it is small.", "The gradients are those of the magnetic state, whose order, uneven filling of the orbitals or slight distortion can give a site a gradient or an asymmetry that the structure's symmetry forbids. Where it makes a site's atoms differ, the largest is given. Vzz runs from −2.08 to −1.18 at Zn1 and from −2.22 to −0.65 at Cr. An NQR line leaves out the hyperfine field of that order, which would split it.", "The remaining notes are on the crystal's structure and ground state.", "The crystal's relaxation moved far from the starting structure.", "In its magnetic order, a distortion shifts atoms by up to 0.01 Å, which is averaged out in the structure that is given."]}, "run_times": {"this_property": ["r²SCAN single point with electric field gradients, 2 runs (16 atoms, spin-polarised): 56 s (392 k-points) and 2.0 min (968 k-points) on 16 vCPUs (AMD EPYC)."]}}